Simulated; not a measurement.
{"formula": "MgH2", "space_group": "Pbcn", "property": "core-level shift in X-ray photoemission", "of": {"line": "Mg 2p", "reference": "magnesium, in space group 194"}, "method": {"name": "r²SCAN without spin–orbit coupling, with a core electron taken out of one atom in a supercell of 48 atoms, and the valence electrons relaxed (ΔSCF). Our own script subtracts the reference crystal's result", "program": "VASP 6.6.1, with our DFT code and pydefect 0.10.1 for a charged supercell's images", "known_error": "In our tests on 31 lines of mostly covalent crystals with a gap and no oxygen or halogen, it missed the measured shifts by 0.3 eV on average, usually too high, and by about 0.9 in diamond, AlN and ZnS, while in ionic oxides most shifts were about 1 eV too high."}, "notes": ["The hole leaves the supercell charged. The screening part includes a correction of +0.72 eV for its periodic images, with the electrons' permittivity of 3.7 that our DFT code gives in r²SCAN.", "Counted from the valence band's top, as the known error's measurements of such crystals are too, a shift tells as much of that top as of the atom's charge. Counted from the Fermi level, as most spectra are, the line would lie higher by up to that top's real distance from the conduction band. The top is r²SCAN's, whose error differs between kinds of state, so a small shift between two crystals with unlike tops may be the functional's.", "A positive shift is a higher binding energy than the reference's. The initial-state part is from the level's depth in the ground state, and the screening part is positive where the hole is screened less well than in the reference. Satellites, vibrations and surfaces are left out.", "The level's depth is from the crystal's own cell, and the screening part from two runs of the supercell with the same settings, with the hole and without. There the hole's atom is a species of its own, and the others may have softer PAW files.", "The reference was calculated at its measured structure.", "The remaining notes are on the crystal's structure and ground state.", "The gap in r²SCAN is typically 20 to 30% too narrow, by our tests."], "values": {"binding_energy_from_the_valence_band_top_eV": 48.67, "binding_energy_shift_eV": -0.83, "initial_state_part_eV": -2.57, "screening_part_eV": 1.74, "counted_from": "the valence band's top", "reference_counted_from": "the Fermi level"}, "structure": {"cell": {"a": 4.474, "b": 5.402, "c": 4.903}, "sites": [["Mg", "4c", 0, 0.1658, 0.25], ["H", "8d", 0.2281, 0.1099, 0.5804]], "relaxed_in": "r²SCAN", "starting_structure": "a calculated one from the Materials Project"}, "ground_state": {"method": "r²SCAN", "program": "our DFT code", "energy_above_hull_meV_per_atom": 0, "magnetic_order": "none"}, "run_times": {"this_property": ["Our DFT code, r²SCAN DFPT permittivity and Born charges with their ground state (12 atoms, 96 k-points, further k-points of its own for the field's response): 10 s on 16 vCPUs (Intel Xeon).", "pydefect, image-charge correction: 1 s on 4 vCPUs (Intel Xeon).", "Its runs, timed or not, include those on its reference."]}}